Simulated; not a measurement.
{"material": "amorphous SiO₂/largely crystalline HfO₂ with an oxide layer of 75% Ba and 25% Cs", "family": "dipole layers between amorphous silica and largely crystalline hafnia", "design": {"dopant": "Ba", "codopant": "Cs", "share": 25}, "added_cations_1e14_per_cm2": {"Ba": 5.44, "Cs": 1.81}, "method": "Learned potentials made this structure. NEP89 quenched the two films, and PET-MAD relaxed them, and then, with every mass set to 25 u, melted the middle of the stack at 5000 K, held it at 3200 K for 4.5 ps, cooled it to 1400 K in 9 ps and then to 100 K, and relaxed it. r²SCAN at 500 eV (PAW, Γ point, dipole correction) then relaxed it for up to 12 steps, towards 0.12 eV/Å. Atoms tagged 0 stayed where the potentials put them, and those tagged 2 moved as one body. The undoped stacks' and crystalline oxides' values were calculated beforehand in the DFT code, with the same PAW files. A threshold shift is the vacuum step of a blank, which is the same stack with a layer of HfO₂, less this stack's.", "check_against_measurements": "This method missed its check: for six elements, differences between mean shifts were 0.32 V off, where 0.25 was allowed and predicting no change gives 0.44. That supports a large change's direction, and not its size. The other quantities are unchecked. No measured shift was compared for Ba. No measured shift was compared for Cs.", "limits": "There is no silicon channel, gate metal or fixed charge, and the layer was put at the interface by hand. The potentials have no explicit long-range electrostatics. PET-MAD's energies favour large dipoles more than r²SCAN's do, so it probably exaggerates differences between layers. The slab's free faces can set its gap. The melt's height is fixed by an assumed volume for each oxide, which the added thickness mostly repeats.", "note": "This is one small glass. Its step scatters from glass to glass by 0.6 to 1.2 V, depending on the layer, so only the mean of many is a prediction. A state's shares are as the DFT code divides it among the atoms, and another division would give other shares.", "zero_of_the_shifts": "The blank only adds HfO₂ to HfO₂, which should shift nothing, yet its vacuum step lies 0.26 ± 0.05 V from that of the stack with no layer, for an unknown cause. So the zero of these shifts is unsure by about that much, and those from the blank were mostly more negative than the measured ones.", "threshold_shift_of_all_cells_V": {"mean": -1.542, "standard_error": 0.089, "cells": 127, "mean_from_the_stack_with_no_layer": -1.273}, "r2SCAN": {"vacuum_step_hafnia_less_silica_eV": -0.354, "slab_gap_eV": 4.354, "highest_filled_state_shares": {"O": 0.92, "Si": 0.0, "Hf": 0.03, "Cs": 0.02, "Ba": 0.02}, "lowest_empty_state_shares": {"O": 0.67, "Si": 0.19, "Hf": 0.05, "Cs": 0.04, "Ba": 0.05}, "threshold_shift_V": -0.53, "largest_force_left_eV_per_angstrom": 0.098, "dopants": {"Ba": {"effective_coordination_number": 5.85, "oxygen_bond_angstrom": 2.691, "share_of_its_oxygens_on_Si": 0.17, "share_of_its_oxygens_on_Hf": 0.83}, "Cs": {"effective_coordination_number": 5.79, "oxygen_bond_angstrom": 3.1, "share_of_its_oxygens_on_Si": 0.64, "share_of_its_oxygens_on_Hf": 0.36}}, "Si_O_Si_bridges": 46, "oxygens_on_one_Si": 4, "O_O_bonds": 0}, "structure_from_the_learned_potentials": {"cell_angstrom": [10.5, 10.5, 30.0], "elements": "O Si O O O O Si O O O Si O O Si O O Si Si Si O O Si O O O Si Si O Si O O O Si O O Si Si O O Si O Si O Si O O O O Si Si O O Si O O Si O O Si O O O O O O O Si O O O Si O O O Hf O O O O O Hf O O Hf O O Hf O O O Hf O O O Hf O O O Hf O Hf O O O O O O O O O O O Hf O O Hf Hf Hf O O Hf O O Hf Hf Hf Hf Hf Hf Hf O O O Hf Hf Hf O O O O O O Hf O Cs O Cs O Ba Ba O Ba Ba O Ba O O Ba O", "tags": "010010001011001101110100101100110100100110001000000100100001011101101111112212221112112212212112212111222112122222112122222121222111111121111212111111111111111", "positions_angstrom": [[7.891, 5.193, 6.545], [9.306, 1.902, 10.737], [6.822, 0.282, 8.275], [1.609, 0.13, 8.226], [1.914, 1.812, 10.493], [0.536, 1.276, 6.104], [8.693, 3.921, 7.209], [8.406, 7.182, 8.246], [4.442, 9.357, 12.605], [0.491, 7.145, 8.139], [9.047, 4.652, 10.284], [7.878, 1.889, 10.034], [2.058, 3.404, 5.595], [9.74, 7.282, 9.185], [9.881, 6.013, 10.235], [6.997, 8.943, 10.145], [4.563, 2.6, 8.484], [2.542, 6.948, 11.457], [4.056, 4.834, 12.985], [7.551, 4.714, 10.866], [5.439, 8.671, 7.978], [7.814, 0.361, 12.857], [3.94, 5.146, 5.457], [1.858, 6.798, 5.866], [2.659, 5.663, 10.313], [4.308, 0.776, 6.155], [6.345, 5.752, 11.093], [1.306, 7.629, 12.142], [6.03, 9.64, 9.129], [7.02, 7.79, 6.072], [6.426, 0.61, 12.055], [3.916, 1.296, 12.058], [7.302, 1.797, 8.541], [9.422, 8.407, 10.323], [4.41, 7.724, 5.711], [0.564, 7.515, 6.542], [8.032, 8.374, 11.2], [9.622, 7.086, 5.915], [4.414, 2.258, 5.406], [3.226, 2.471, 11.209], [9.121, 1.141, 12.157], [1.221, 1.483, 9.028], [6.127, 2.892, 8.582], [3.434, 6.524, 6.192], [5.504, 5.042, 12.273], [3.928, 3.719, 7.529], [5.436, 10.142, 5.798], [4.317, 1.161, 7.747], [8.194, 6.815, 6.666], [3.628, 3.622, 5.94], [8.135, 2.38, 7.257], [3.299, 6.26, 12.811], [0.884, 2.815, 6.524], [3.536, 6.479, 7.802], [10.215, 1.25, 9.57], [1.424, 10.497, 6.604], [8.848, 4.271, 8.77], [2.868, 0.084, 5.867], [5.616, 8.594, 6.362], [9.78, 3.435, 11.091], [0.703, 9.109, 6.285], [7.228, 7.026, 11.694], [3.113, 3.667, 12.303], [4.908, 10.354, 10.067], [10.112, 3.799, 6.436], [4.101, 2.934, 9.969], [3.802, 6.485, 9.424], [1.507, 2.741, 8.041], [5.371, 6.046, 9.815], [8.182, 9.25, 12.561], [4.918, 0.046, 11.695], [3.509, 7.822, 10.366], [6.438, 5.924, 20.852], [6.002, 8.586, 19.459], [10.176, 0.427, 23.064], [8.429, 9.811, 22.777], [10.222, 2.788, 20.35], [6.677, 9.489, 24.589], [8.427, 7.087, 22.585], [8.424, 1.837, 22.578], [4.688, 5.484, 16.315], [7.639, 3.182, 19.605], [0.333, 8.471, 19.286], [4.926, 8.341, 24.166], [4.352, 4.509, 14.539], [8.521, 0.475, 18.702], [1.425, 8.343, 24.17], [1.425, 4.564, 22.78], [0.46, 2.92, 16.418], [4.925, 9.812, 22.775], [8.425, 3.088, 24.164], [6.091, 4.164, 17.214], [8.426, 4.562, 22.778], [3.197, 5.809, 20.934], [8.071, 6.863, 16.789], [3.177, 1.796, 24.533], [3.18, 7.047, 24.542], [8.388, 8.724, 17.496], [6.676, 5.676, 23.069], [3.189, 0.824, 20.878], [10.247, 9.746, 17.925], [0.728, 9.186, 16.387], [4.924, 4.564, 22.778], [6.672, 7.048, 24.537], [6.675, 1.796, 24.531], [6.702, 0.707, 20.928], [9.6, 6.118, 15.962], [4.922, 7.088, 22.582], [3.154, 8.3, 20.112], [4.924, 1.837, 22.578], [10.172, 1.795, 24.536], [1.425, 9.812, 22.777], [3.175, 0.427, 23.063], [1.422, 7.09, 22.587], [10.304, 6.071, 20.93], [8.567, 1.647, 20.42], [8.427, 8.34, 24.168], [2.047, 2.309, 17.2], [3.174, 9.489, 24.59], [1.422, 1.84, 22.58], [4.924, 3.088, 24.163], [10.177, 9.487, 24.593], [10.173, 7.045, 24.546], [1.436, 7.123, 20.375], [10.175, 5.678, 23.072], [3.192, 4.687, 19.145], [1.424, 3.09, 24.166], [6.678, 0.425, 23.062], [3.174, 5.678, 23.07], [6.706, 9.998, 18.259], [1.692, 5.951, 18.78], [2.138, 2.98, 19.251], [7.619, 0.716, 14.376], [6.471, 4.671, 19.124], [4.808, 7.247, 20.421], [4.955, 1.646, 20.398], [6.675, 4.236, 24.591], [4.825, 3.561, 19.917], [10.164, 0.326, 20.962], [3.63, 7.112, 16.001], [3.276, 4.089, 17.16], [10.175, 4.236, 24.594], [1.25, 1.508, 20.399], [3.174, 4.236, 24.593], [1.519, 0.092, 13.536], [3.117, 1.109, 16.132], [9.013, 3.57, 14.381], [7.967, 5.962, 18.509], [8.472, 7.911, 20.361], [5.843, 8.495, 14.35], [6.438, 6.466, 15.767], [10.092, 4.468, 18.473], [3.27, 9.266, 17.57], [5.838, 9.776, 16.569], [5.492, 1.886, 15.839], [1.142, 0.721, 18.456], [5.29, 0.924, 18.587], [1.284, 7.042, 14.847], [4.744, 6.038, 18.658]]}, "structure_after_r2SCAN": {"cell_angstrom": [10.5, 10.5, 30.0], "elements": "O Si O O O O Si O O O Si O O Si O O Si Si Si O O Si O O O Si Si O Si O O O Si O O Si Si O O Si O Si O Si O O O O Si Si O O Si O O Si O O Si O O O O O O O Si O O O Si O O O Hf O O O O O Hf O O Hf O O Hf O O O Hf O O O Hf O O O Hf O Hf O O O O O O O O O O O Hf O O Hf Hf Hf O O Hf O O Hf Hf Hf Hf Hf Hf Hf O O O Hf Hf Hf O O O O O O Hf O Cs O Cs O Ba Ba O Ba Ba O Ba O O Ba O", "tags": "010010001011001101110100101100110100100110001000000100100001011101101111112212221112112212212112212111222112122222112122222121222111111121111212111111111111111", "positions_angstrom": [[7.891, 5.193, 6.545], [9.312, 1.834, 10.696], [6.822, 0.282, 8.275], [1.609, 0.13, 8.226], [1.894, 1.724, 10.501], [0.536, 1.276, 6.104], [8.693, 3.921, 7.209], [8.406, 7.182, 8.246], [4.471, 9.329, 12.614], [0.491, 7.145, 8.139], [9.127, 4.604, 10.283], [7.865, 1.888, 10.035], [2.058, 3.404, 5.595], [9.74, 7.282, 9.185], [9.916, 5.991, 10.216], [7.013, 8.917, 10.107], [4.563, 2.6, 8.484], [2.674, 6.85, 11.429], [4.103, 4.659, 12.88], [7.646, 4.636, 10.885], [5.439, 8.671, 7.978], [7.893, 0.224, 12.858], [3.94, 5.146, 5.457], [1.858, 6.798, 5.866], [2.744, 5.592, 10.271], [4.308, 0.776, 6.155], [6.38, 5.61, 10.989], [1.412, 7.476, 12.102], [6.03, 9.64, 9.129], [7.02, 7.79, 6.072], [6.469, 0.574, 12.148], [3.962, 1.287, 12.067], [7.302, 1.797, 8.541], [9.417, 8.376, 10.339], [4.41, 7.724, 5.711], [0.564, 7.515, 6.542], [7.998, 8.292, 11.171], [9.622, 7.086, 5.915], [4.414, 2.258, 5.406], [3.203, 2.395, 11.2], [9.166, 0.964, 12.044], [1.221, 1.483, 9.028], [6.127, 2.892, 8.582], [3.434, 6.524, 6.192], [5.503, 4.822, 12.079], [3.928, 3.719, 7.529], [5.436, 10.142, 5.798], [4.317, 1.161, 7.747], [8.194, 6.815, 6.666], [3.628, 3.622, 5.94], [8.135, 2.38, 7.257], [3.482, 6.171, 12.767], [0.884, 2.815, 6.524], [3.536, 6.479, 7.802], [10.189, 1.243, 9.476], [1.424, 10.497, 6.604], [8.848, 4.271, 8.77], [2.868, 0.084, 5.867], [5.616, 8.594, 6.362], [9.849, 3.352, 11.049], [0.703, 9.109, 6.285], [7.16, 6.943, 11.602], [3.004, 3.627, 12.226], [4.953, 10.365, 10.102], [10.112, 3.799, 6.436], [4.061, 2.876, 9.955], [3.888, 6.404, 9.392], [1.507, 2.741, 8.041], [5.454, 5.908, 9.675], [8.142, 9.104, 12.558], [4.966, 0.03, 11.741], [3.672, 7.723, 10.373], [6.746, 5.293, 20.584], [6.281, 7.959, 19.18], [10.481, -0.234, 22.795], [8.734, 9.15, 22.508], [10.517, 2.155, 20.116], [6.982, 8.828, 24.32], [8.732, 6.427, 22.316], [8.729, 1.177, 22.308], [4.946, 4.986, 16.19], [7.958, 2.576, 19.326], [0.648, 7.841, 19.027], [5.23, 7.681, 23.897], [4.453, 4.203, 14.365], [8.813, -0.094, 18.421], [1.73, 7.682, 23.901], [1.73, 3.904, 22.51], [0.744, 2.355, 16.191], [5.23, 9.151, 22.505], [8.73, 2.428, 23.894], [6.384, 3.606, 16.95], [8.731, 3.902, 22.508], [3.499, 5.164, 20.677], [8.297, 6.325, 16.545], [3.482, 1.135, 24.264], [3.485, 6.387, 24.273], [8.682, 8.133, 17.312], [6.981, 5.016, 22.799], [3.494, 0.175, 20.604], [10.519, 9.167, 17.727], [0.964, 8.672, 16.156], [5.228, 3.903, 22.509], [6.977, 6.388, 24.268], [6.98, 1.136, 24.262], [7.001, 0.065, 20.651], [9.85, 5.595, 15.771], [5.227, 6.428, 22.313], [3.457, 7.666, 19.902], [5.228, 1.177, 22.308], [10.477, 1.134, 24.267], [1.73, 9.152, 22.508], [3.48, -0.234, 22.793], [1.727, 6.43, 22.318], [10.604, 5.432, 20.65], [8.861, 1.03, 20.16], [8.732, 7.68, 23.899], [2.315, 1.722, 16.98], [3.479, 8.828, 24.321], [1.727, 1.179, 22.311], [5.229, 2.428, 23.894], [10.482, 8.827, 24.324], [10.478, 6.385, 24.276], [1.739, 6.488, 20.11], [10.48, 5.018, 22.802], [3.48, 4.041, 18.921], [1.729, 2.43, 23.896], [6.982, -0.235, 22.793], [3.479, 5.018, 22.801], [7.003, 9.396, 17.996], [1.997, 5.321, 18.518], [2.418, 2.366, 19.039], [7.909, 0.61, 14.372], [6.768, 4.044, 18.87], [5.111, 6.617, 20.164], [5.251, 1.011, 20.142], [6.98, 3.576, 24.322], [5.134, 2.923, 19.655], [10.452, -0.32, 20.679], [3.918, 6.645, 15.873], [3.593, 3.455, 16.941], [10.48, 3.575, 24.324], [1.543, 0.878, 20.157], [3.478, 3.576, 24.324], [1.536, -0.237, 13.461], [3.346, 0.505, 15.906], [9.304, 3.197, 14.279], [8.223, 5.378, 18.233], [8.764, 7.263, 20.1], [5.681, 7.857, 14.144], [6.664, 5.926, 15.527], [10.353, 3.885, 18.279], [3.558, 8.769, 17.434], [6.168, 9.159, 16.299], [5.712, 1.376, 15.648], [1.446, 0.116, 18.216], [5.554, 0.303, 18.322], [1.491, 6.592, 14.786], [5.025, 5.416, 18.411]]}, "run_times": ["melt and quench of 2 cells with the learned potential PET-MAD, 64 runs (159 atoms): 1,975 to 6,452 s each on 4 vCPUs (AMD EPYC, Intel Xeon).", "r²SCAN relaxation, 127 runs (159 atoms): 155 to 1,009 s each on 16 vCPUs (AMD EPYC, Intel Xeon).", "HSE06 single point, 4 runs (159 atoms): 439 to 896 s each on 16 vCPUs (AMD EPYC, Intel Xeon).", "r²SCAN relaxation (159 atoms): 468 s on 16 vCPUs (AMD EPYC)."]}